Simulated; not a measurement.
{"formula": "Tl3Ag(SeO4)2", "space_group": "P-3m1", "property": "band gap", "method": {"name": "HSE06, without phonons or spin–orbit coupling, but for the values that name the coupling", "program": "dft", "known_error": "In our tests on crystals other than halides to which it gave 4 to 6 eV, HSE06 missed 14 measured band gaps by 0.4 eV on average, nearly always too narrow, and 28 edges of absorption by as much, either way."}, "notes": ["The change that spin–orbit coupling makes to the gap is from HSE06 made self-consistent with it."], "values": {"band_gap_eV": 4.11, "gap_type": "indirect", "valence_top_at": "L", "conduction_bottom_at": "A", "least_direct_gap_eV": 4.25, "least_direct_gap_at": "L", "band_gap_with_spin_orbit_eV": 4.06, "least_direct_gap_with_spin_orbit_eV": 4.14}, "structure": {"cell": {"a": 5.963, "c": 7.777}, "sites": [["Tl", "1a", 0, 0, 0], ["Tl", "2d", "1/3", "2/3", 0.3308], ["Ag", "1b", 0, 0, 0.5], ["Se", "2d", "1/3", "2/3", 0.784], ["O", "2d", "1/3", "2/3", 0.9943], ["O", "6i", 0.1826, 0.8174, 0.7093]], "relaxed_in": "r²SCAN", "starting_structure": "a calculated one from the Alexandria database"}, "ground_state": {"method": "r²SCAN", "program": "dft", "energy_above_hull_meV_per_atom": 13, "band_gap_eV": 3.22, "band_gap_with_spin_orbit_eV": 3.14, "magnetic_order": "none"}, "run_times": {"this_property": ["HSE06 single point with band energies, 2 runs (14 atoms): 8 s (18 k-points, bands at 2 k-points) and 25 s (36 k-points, bands at 4 k-points) on 16 vCPUs.", "HSE06+SOC single point with band energies (14 atoms, 18 k-points, bands at 2 k-points): 2.4 min on 16 vCPUs (Intel Xeon).", "Together these used 47 vCPU-minutes."]}}